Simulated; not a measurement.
{"molecule": "AgO", "what": "How silver monoxide ionises, takes up an electron and breaks into ions, in the gas", "formula": "AgO", "about": "Each species is calculated as one molecule in vacuum, in its lowest form found. Molecules are chosen to fill series, and some have never been made.", "series": ["The ions of MO, in the gas", "Ions by the loss of O from MO, in the gas"], "method": {"program": "PySCF 2.15.1, with density fitting. Our own code converges most of its orbitals, by direct minimisation, moves the atoms, and does some of its sums in a faster order.", "structures": "Relaxed in ωB97X-D3(BJ) and def2-TZVP (def2-SVP on C and H past 12 atoms), with core potentials beyond Kr, and with diffuse s and p functions for an anion. Differences of its forces gave the harmonic vibrations. Hirshfeld's charges and spins rest on spherical, spin-restricted Hartree–Fock atoms in their ground configurations, with fractional fillings.", "search": "A neutral's shapes, conformers and spins were searched with the learned potential OrbMol-v2, and then with DFT. Each ion was relaxed in its likely spins, first in def2-SVP, from the neutral's structure, from forms that the potential proposed and, with up to 8 atoms, from stretched and bent ones. It's the lowest form that any start reached, even if its bonds changed. Other isomers weren't searched for, and may lie lower.", "energies": "Differences of single points on those structures, with all electrons and scalar relativity (X2C), in x2c-TZVPPall with diffuse s, p and d functions (on H, x2c-TZVPall with a diffuse s). Each electronic state is the lowest found in ωB97X-D3(BJ), and the other methods start from it. Open shells are unrestricted, and so is a singlet where that was found to lower it. The main method is ωB97M-V, whose VV10 term is added after convergence, and B2GP-PLYP is a double hybrid. Each species has the spin that is lowest in ωB97M-V, unless all three other functionals put another lower. PBE0, and r²SCAN more so, tend to spread a hole or an extra electron too widely, which makes such ions too stable. An anion counts only if it holds its electron, in ωB97M-V and at its own structure, since the energy of one that doesn't depends on the basis.", "CCSD(T)": "On BHandHLYP's determinant of the same state, in x2c-QZVPPall with diffuse s to f functions (on H, x2c-TZVPPall with diffuse s and p). The empty orbitals are cut to the natural ones with fillings over about 10⁻⁴, and MP2 adds the rest. The valence is correlated, with the outer core of groups 1 to 12 and the filled d shell of groups 13 and 14. It isn't extrapolated to a complete basis.", "shared_terms": "Every method's value includes the same spin–orbit shift, from two-component X2C with Boettger's screening, in a split-valence basis, with 30% exact and 70% non-collinear Slater exchange, whose spin part is scaled where a transition metal's spin would otherwise change. In tests that scaling itself lowered a state by up to 0.14 eV (2% of an ionisation energy), and which states had it isn't recorded. The shift can also miss much of a degenerate level's lowering, which matters most in small radicals of heavy metals. Adiabatic values and thresholds are for 0 K, with the same unscaled zero-point energies. Vertical ones have none. An affinity is positive where the anion lies below the neutral."}, "checks_against_measurements": ["On 24 measured vertical ionisation energies of transition metals' compounds (d⁰ and d¹⁰ halides and oxides, metallocenes and two carbonyls), ωB97M-V is off by a mean of 0.22 eV (2.3%), which passes the limit of 5% that was set beforehand, as do its trends. It had no case like this one, so this counts as unchecked.", "On 23 measured adiabatic ionisation energies of transition metals' compounds (small oxides, carbonyls, Cp compounds and three monofluorides), ωB97M-V is off by a mean of 0.22 eV (2.9%), which passes the limit of 5% that was set beforehand, as do its trends. It had no case like this one, so this counts as unchecked.", "On 36 measured adiabatic electron affinities of transition metals' compounds (mostly oxides and carbonyls, with only two halides), ωB97M-V is off by a mean of 0.20 eV (9.8%), which passes the limit of 12% that was set beforehand, as do its trends. Its mean signed error is -5.6%, and its largest is 0.82 eV. Its differences between related molecules are 32% off, and 71 of the 72 that are clearly not zero have the right sign. The other methods' mean errors are PBE0-D3(BJ) 9.5% on 36, r²SCAN-D4 10.7% on 36, B2GP-PLYP-D3(BJ) 18.5% on 36, CCSD(T) 4.9% on 30.", "On 14 measured vertical detachment energies (two thirds of them of metal halides' closed-shell anions), ωB97M-V is off by a mean of 0.13 eV (2.7%), but that is too few to judge. It gave no value for 1 more. Its mean signed error is -2.0%, and its largest is 0.22 eV. Its differences between related molecules are 17% off, and 5 of the 5 that are clearly not zero have the right sign. The other methods' mean errors are PBE0-D3(BJ) 11.1% on 14, r²SCAN-D4 15.0% on 14, B2GP-PLYP-D3(BJ) 5.4% on 14, CCSD(T) 1.2% on 14.", "On 16 measured thresholds of dissociative ionisation (of halomethanes, three hydrides and three carbonyls), ωB97M-V is off by a mean of 0.25 eV (2.1%), which passes the limit of 3% that was set beforehand, as do its trends. It had no case like this one, so this counts as unchecked.", "Vertical affinities and the other thresholds have no check of their own."], "check_of_the_search": "120 of these molecules, of up to 25 atoms, were drawn at random and calculated again from other starts, with twice the search. Of 63 main-group ones, 59 kept their ionisation energies and adiabatic affinity within 0.05 eV (about 0.5% of an ionisation energy), and in 1 a value changed by over 0.2 eV or only one search found the ion. Of 57 with a transition metal, 54 kept their ionisation energies and adiabatic affinity within 0.05 eV (about 0.5% of an ionisation energy), and in none a value changed by over 0.2 eV or only one search found the ion.", "check_in_a_second_code": "Psi4 1.11 repeated ωB97M-V's single points for 56 small molecules drawn at random, from its own first guess and with no search for the electronic state. Of 99 adiabatic ionisation energies and affinities, 88 agree within 0.02 eV (about 0.2% of an ionisation energy, or 1% of an affinity), and 9 differ by over 0.1 eV. In 8 of those Psi4's total energies are the higher, as they would be if it stopped in a higher state. The median difference is 0.3 meV. ", "doubts": ["Some of these results are doubtful; see the notes after them."], "ionisation": {"vertical_ionisation_energy": {"eV": {"ωB97M-V": 9.01, "PBE0-D3(BJ)": 9.05, "r²SCAN-D4": 9.16, "B2GP-PLYP-D3(BJ)": 9.07, "CCSD(T)": 9.09}, "agreement": "They agree on its sign, and span 0.15 eV (2% of ωB97M-V's).", "of_which_eV": {"spin–orbit": 0.0}}, "adiabatic_ionisation_energy": {"eV": {"ωB97M-V": 8.81, "PBE0-D3(BJ)": 8.93, "r²SCAN-D4": 9.19, "B2GP-PLYP-D3(BJ)": 8.85, "CCSD(T)": 8.9}, "agreement": "They agree on its sign, and span 0.38 eV (4% of ωB97M-V's).", "of_which_eV": {"zero-point": -0.02, "spin–orbit": 0.01}}, "the_ion's_relaxation_from_the_neutral's_structure_in_ωB97M-V_eV": -0.18, "the_orbital_that_is_emptied_in_ωB97M-V": {"percent_on": {"O 2p": 93, "Ag 4d": 5}, "rms_radius_Å": 1.1, "without_that_electron_it_is_a": "triplet"}}, "attachment": {"vertical_electron_affinity": {"eV": {"ωB97M-V": 1.11, "PBE0-D3(BJ)": 1.24, "r²SCAN-D4": 1.37, "B2GP-PLYP-D3(BJ)": 1.21, "CCSD(T)": 1.25}, "agreement": "They agree on its sign, and span 0.26 eV (23% of ωB97M-V's).", "of_which_eV": {"spin–orbit": 0.0}}, "adiabatic_electron_affinity": {"eV": {"ωB97M-V": 1.17, "PBE0-D3(BJ)": 1.28, "r²SCAN-D4": 1.38, "B2GP-PLYP-D3(BJ)": 1.26, "CCSD(T)": 1.29}, "agreement": "They agree on its sign, and span 0.21 eV (18% of ωB97M-V's).", "of_which_eV": {"zero-point": 0.01, "spin–orbit": 0.0}}, "anion's_vertical_detachment_energy": {"eV": {"ωB97M-V": 1.21, "PBE0-D3(BJ)": 1.34, "r²SCAN-D4": 1.46, "B2GP-PLYP-D3(BJ)": 1.32, "CCSD(T)": 1.35}, "agreement": "They agree on its sign, and span 0.25 eV (21% of ωB97M-V's).", "of_which_eV": {"spin–orbit": 0.0}}, "the_ion's_relaxation_from_the_neutral's_structure_in_ωB97M-V_eV": -0.05, "the_extra_electron's_orbital_in_the_relaxed_anion_in_ωB97M-V": {"percent_on": {"Ag 5s": 76, "O 2p": 6, "beyond the free atoms' filled and partly filled shells": 16}, "rms_radius_Å": 2.3, "without_that_electron_it_is_a": "doublet"}}, "breaking": {"a_threshold_is": "The least energy that an electron has to bring, for two parts at rest in their lowest forms. An ion can appear later than that, since no barrier or rate of breaking is calculated, and attachment happens only at the molecule's resonances, which aren't calculated either. A negative threshold means that the step gives out energy. To break a bond into neutrals or an ion pair, an electron usually has to excite the molecule first, which can take several eV more than the energy given. Only the breaks that are listed were calculated, and another, such as one within a ligand or the loss of H2 or HX, may need less.", "breaks": [{"parts": [{"species": "Ag", "name": "silver atom", "spins": {"Ag": "doublet", "Ag⁺": "singlet", "Ag⁻": "singlet"}, "in_ωB97M-V_eV": {"adiabatic ionisation energy": 7.26, "adiabatic electron affinity": 1.09}}, {"species": "O", "name": "oxygen atom", "spins": {"O": "triplet", "O⁺": "quartet", "O⁻": "doublet"}, "in_ωB97M-V_eV": {"adiabatic ionisation energy": 13.79, "adiabatic electron affinity": 1.47}}], "thresholds": [{"bond dissociation energy at 0 K": "AgO → Ag + O", "eV": {"ωB97M-V": 2.1, "PBE0-D3(BJ)": 1.91, "r²SCAN-D4": 2.18, "B2GP-PLYP-D3(BJ)": 1.85, "CCSD(T)": 1.93}, "agreement": "They agree on its sign, and span 0.33 eV (16% of ωB97M-V's).", "of_which_eV": {"zero-point": -0.03, "spin–orbit": 0.0}}, {"dissociative ionisation": "e⁻ + AgO → Ag⁺ + O + 2 e⁻", "eV": {"ωB97M-V": 9.36, "PBE0-D3(BJ)": 9.54, "r²SCAN-D4": 9.98, "B2GP-PLYP-D3(BJ)": 9.4, "CCSD(T)": 9.48}, "agreement": "They agree on its sign, and span 0.62 eV (7% of ωB97M-V's).", "of_which_eV": {"zero-point": -0.03, "spin–orbit": 0.01}, "dissociation_energy_of_AgO⁺_into_these_in_ωB97M-V_eV": 0.55}, {"dissociative ionisation": "e⁻ + AgO → Ag + O⁺ + 2 e⁻", "eV": {"ωB97M-V": 15.89, "PBE0-D3(BJ)": 15.74, "r²SCAN-D4": 15.87, "B2GP-PLYP-D3(BJ)": 15.49, "CCSD(T)": 15.43}, "agreement": "They agree on its sign, and span 0.46 eV (3% of ωB97M-V's).", "of_which_eV": {"zero-point": -0.03, "spin–orbit": 0.01}, "dissociation_energy_of_AgO⁺_into_these_in_ωB97M-V_eV": 7.07}, {"dissociative attachment": "e⁻ + AgO → Ag⁻ + O", "eV": {"ωB97M-V": 1.01, "PBE0-D3(BJ)": 0.79, "r²SCAN-D4": 0.97, "B2GP-PLYP-D3(BJ)": 0.7, "CCSD(T)": 0.65}, "agreement": "They agree on its sign, and span 0.36 eV (36% of ωB97M-V's).", "of_which_eV": {"zero-point": -0.03, "spin–orbit": 0.0}, "dissociation_energy_of_AgO⁻_into_these_in_ωB97M-V_eV": 2.18}, {"dissociative attachment": "e⁻ + AgO → Ag + O⁻", "eV": {"ωB97M-V": 0.63, "PBE0-D3(BJ)": 0.55, "r²SCAN-D4": 0.7, "B2GP-PLYP-D3(BJ)": 0.47, "CCSD(T)": 0.54}, "agreement": "They agree on its sign, and span 0.23 eV (37% of ωB97M-V's).", "of_which_eV": {"zero-point": -0.03, "spin–orbit": 0.0}, "dissociation_energy_of_AgO⁻_into_these_in_ωB97M-V_eV": 1.8}, {"ion pair": "e⁻ + AgO → Ag⁺ + O⁻ + e⁻", "eV": {"ωB97M-V": 7.9, "PBE0-D3(BJ)": 8.18, "r²SCAN-D4": 8.49, "B2GP-PLYP-D3(BJ)": 8.03, "CCSD(T)": 8.09}, "agreement": "They agree on its sign, and span 0.59 eV (7% of ωB97M-V's).", "of_which_eV": {"zero-point": -0.03, "spin–orbit": 0.01}}]}], "notes": ["In ωB97M-V the lowest dissociative ionisation here is e⁻ + AgO → Ag⁺ + O + 2 e⁻, at 9.36 eV. It's the lowest in the other methods too.", "In ωB97M-V the lowest dissociative attachment here is e⁻ + AgO → Ag + O⁻, at 0.63 eV. It's the lowest in the other methods too."]}, "structures": [{"species": "AgO", "spin": "doublet", "⟨S²⟩_in_ωB97M-V": 0.77, "spins_relaxed": ["doublet", "quartet"], "starts_relaxed": {"by the learned potential": 14, "by DFT": 6}, "in_ωB97X-D3(BJ)": {"parts": [{"part": "Ag", "count": 1, "Hirshfeld_charge_e": 0.4, "Hirshfeld_spin": -0.01}, {"part": "O", "count": 1, "distances_Å": {"Ag–O": 2.008}, "Hirshfeld_charge_e": -0.4, "Hirshfeld_spin": 1.01}], "zero_point_energy_eV": 0.031, "harmonic_wavenumbers_cm⁻¹": "496", "atoms_Å": "Ag 0.000 0.000 0.000; O -1.080 -1.669 -0.285"}}, {"species": "AgO⁺", "spin": "triplet", "⟨S²⟩_in_ωB97M-V": 2.01, "spins_relaxed": ["singlet", "triplet"], "starts_relaxed": {"by DFT": 8}, "in_ωB97X-D3(BJ)": {"parts": [{"part": "Ag", "count": 1, "Hirshfeld_charge_e": 0.82, "Hirshfeld_spin": 0.03}, {"part": "O", "count": 1, "distances_Å": {"Ag–O": 2.34}, "Hirshfeld_charge_e": 0.18, "Hirshfeld_spin": 1.97}], "zero_point_energy_eV": 0.012, "harmonic_wavenumbers_cm⁻¹": "187", "atoms_Å": "Ag 0.000 0.000 0.000; O -1.260 -1.944 -0.332"}}, {"species": "AgO⁻", "spin": "triplet", "⟨S²⟩_in_ωB97M-V": 2.01, "spins_relaxed": ["singlet", "triplet"], "electronic_energies_of_other_low_spins_over_this_one_eV": {"singlet": {"ωB97M-V": 0.09, "PBE0-D3(BJ)": 0.1, "r²SCAN-D4": 0.12, "B2GP-PLYP-D3(BJ)": 0.1, "note": "This is a mixture of spins (⟨S²⟩ is 1.01 in ωB97M-V), so the pure singlet's gap may differ much. It's probably about twice as large."}}, "starts_relaxed": {"by DFT": 8}, "in_ωB97X-D3(BJ)": {"parts": [{"part": "Ag", "count": 1, "Hirshfeld_charge_e": -0.46, "Hirshfeld_spin": 0.94}, {"part": "O", "count": 1, "distances_Å": {"Ag–O": 2.118}, "Hirshfeld_charge_e": -0.55, "Hirshfeld_spin": 1.06}], "zero_point_energy_eV": 0.023, "harmonic_wavenumbers_cm⁻¹": "364", "atoms_Å": "Ag 0.000 0.000 0.000; O -1.141 -1.759 -0.300"}}], "notes_on_the_results": {"doubts": ["ωB97M-V's adiabatic electron affinity is 0.49 eV (30%) below the measured value that our check had for this molecule. Either may be at fault.", "ωB97M-V is 0.46 eV from CCSD(T) for e⁻ + AgO → Ag + O⁺ + 2 e⁻ (and over 0.35 eV for 1 more threshold), so the main value is unsure."]}, "run_times": ["search over shapes, conformers and spins, with the learned potential OrbMol-v2 (2 atoms): 12 s on 4 vCPUs (AMD EPYC).", "ωB97X-D3(BJ) relaxations of a neutral species, with its vibrations, and its single points in four functionals and with spin–orbit coupling, and its ions at that structure, its Hartree–Fock orbitals and its dipole in small fields, in PySCF, 3 runs (1 to 2 atoms): 36 to 150 s each on 4 vCPUs (AMD EPYC).", "CCSD(T) in a quadruple-zeta basis, in PySCF, 3 runs (2 atoms): 49 to 211 s each on 8 vCPUs (AMD EPYC).", "ωB97X-D3(BJ) relaxations of a cation, with its vibrations, and its single points in four functionals and with spin–orbit coupling, in PySCF, 3 runs (1 to 2 atoms): 7 to 113 s each on 4 vCPUs (AMD EPYC).", "ωB97X-D3(BJ) relaxations of an anion, with its vibrations, and its single points in four functionals and with spin–orbit coupling, in PySCF, 3 runs (1 to 2 atoms): 10 to 206 s each on 4 vCPUs (AMD EPYC).", "CCSD(T) in a quadruple-zeta basis, in PySCF, 6 runs (1 atoms): 5 to 39 s each on 4 vCPUs (AMD EPYC)."]}